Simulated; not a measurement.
{"formula": "ZrTa2Nb6", "space_group": "C2/m", "property": "optical response and colour of a metal", "method": {"name": "r²SCAN", "program": "dft", "known_error": "In our tests on 21 metals, its reflectance near 633 nm missed the measured one by 4 percentage points in the median, but by 19 to 28 in copper, TiN and AuAl₂, and in an earlier test by 38 in VN."}, "notes": ["The spectrum is that of independent particles, without local fields or spin–orbit coupling. The free electrons' damping isn't calculated, but taken as 0.1 eV. The transitions between bands are smeared by 0.1 eV, and their lifetimes, which would smooth peaks and dips, are left out.", "A reflectance is a flat surface's at normal incidence, and the colour is that of its mirror reflection in daylight. They and ε are means over polarisations. The film is free-standing and has that mean ε, and the sunlight is AM1.5G. The sphere is far smaller than the wavelength, and a value for a range is a mean over photon energy.", "The lowest plasmon is taken as the first energy at which ε₁ rises through zero with an ε₂ under 2, or under 5 if that zero is sharp. The strongest peak of energy loss can lie far higher. Over 8 eV ε₁ often grazes zero, so the plasmon can be many eV wide, and another zero could have counted. Its energy hasn't been tested against measurement."], "structure": {"cell": {"a": 13.648, "b": 4.726, "c": 5.556, "beta": 111.63}, "sites": [["Zr", "2a", 0, 0, 0], ["Ta", "4i", 0.1143, 0, 0.5741], ["Nb", "4i", 0.2304, 0, 0.1269], ["Nb", "4i", 0.3354, 0, 0.6683], ["Nb", "4i", 0.4449, 0, 0.2303]], "relaxed_in": "r²SCAN", "starting_structure": "a calculated one from the Alexandria database"}, "values": {"unscreened_plasma_energy_of_free_electrons_eV": 5.35, "least_unscreened_plasma_energy_over_polarisations_eV": 5.27, "polarisation_of_plasmon_and_onset": "none, as they are those of the mean ε", "lowest_plasmon_eV": 10.16, "interband_onset_eV": null, "reflectance_percent": {"450 nm": 52, "550 nm": 50, "633 nm": 57, "650 nm": 59}, "permittivity_at_633_nm": {"ε1": -5.2, "ε2": 14}, "interband_ε2": {"0.5 eV": 145, "0.75 eV": 63, "1 eV": 30, "1.25 eV": 20, "1.5 eV": 16, "2 eV": 14, "3 eV": 18, "5 eV": 20}, "plasmonic_quality_−ε1/ε2_at_633_nm": 0.36, "colour_CIELAB": {"L*": 77, "a*": 4, "b*": 0, "C*": 4}, "sunlight_absorbed_by_an_opaque_piece_percent": 31, "daylight_through_a_10_nm_film_percent": 28, "width_of_hyperbolic_range_eV": 0.0, "absorption_of_a_small_sphere_in_water_um2_per_um3": {"400 to 700 nm": 15, "700 to 1350 nm": 3.6}, "mean_interband_ε2_from_800_to_2500_nm": 44}, "ground_state": {"method": "r²SCAN", "program": "dft", "energy_above_hull_meV_per_atom": 40, "magnetic_order": "none"}, "notes_on_the_results": {"notes": ["The free electrons' plasma energy is 5.35 eV (5.5 nearly perpendicular to the ab plane, 5.3 along b and 5.3 at 5° from a). The mean ε₁ first rises through zero at 2.30 eV, but with an ε₂ of 16 that is too damped to count as a plasmon. The lowest zero that is sharp, or has little loss, is the plasmon at 10.16 eV.", "Up to 8 eV, the mean ε₂ of the transitions between bands has local peaks of 18 at 2.8 eV and 20 at 4.8 eV. It is already over 1 at 0.3 eV, the lowest energy that is looked at, so no onset is given. A clear window, in which it stays under 1 just above the plasmon, is looked for only where the plasmon lies under 5 eV.", "At 633 nm, depending on the polarisation, the reflectance runs from 56 to 59%, a contrast of 3 points.", "The absorption of a small sphere of it in water has no strong, clear peak between 0.5 and 5 eV. The sphere's plasmon needs ε₁ near −3.5 and a small ε₂.", "From 3.79 eV to 4.10 eV, ε₁ is negative for one polarisation and positive for another, and that is the widest of several such stretches. But to count as hyperbolic it has to be larger in size than ε₂ in both, and no such range is 0.05 eV wide. Within that stretch it comes nearest at 3.89 eV, where ε is −0.32 + 15i at 41° from c and 0.29 + 14i along b."]}, "run_times": {"this_property": ["r²SCAN single point with independent-particle optics (9 atoms, 360 k-points, 180-point k-mesh for the optics, 154 bands, k·p interpolation between the k-points): 2.5 min on 4 vCPUs (AMD EPYC)."]}}